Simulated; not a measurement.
{"formula": "LaNbNi10", "space_group": "Pmmm", "property": "magnetic ground state among collinear orders", "method": {"name": "r²SCAN", "program": "dft", "known_error": "On metals of V to Ni other than oxides and halides in our tests, it told rightly whether a magnet has a net moment or is an antiferromagnet in 82 of 96, made strong magnets' net moments 14% too large on average, and gave moments to 13 of 22 that have no magnetic order. Its competing phases and elements may have used any of our builds. Put on one zero, their energies agreed within 0.13 meV per atom in nine of ten, but about one magnetic run in fifty ended in another state."}, "notes": ["The moments are spins alone, and a site's is that within a sphere whose radius is about 0.4 of its atom's shortest bond.", "A label such as Ni1 counts that element's sites, in the structure's order.", "Moments that are too large can reverse the polarisation's sign, as they do in iron.", "In our tests r²SCAN made most magnetic metals' net moments too large, a few by over half. A weak moment can be several times too large, and even a large one may not be real."], "caution": "Some of these results are doubtful; see the notes after them.", "values": {"magnetic_order": "ferromagnetic", "kind_of_order_is_decided_in_this_method": true, "net_moment_μB_per_formula_unit": 3.0, "magnetisation_T": 0.22, "site_moments_μB": {"La": -0.06, "Nb": -0.13, "Ni1": 0.52, "Ni2": 0.36, "Ni3": 0.28, "Ni4": 0.3, "Ni5": 0.43}, "spin_polarisation_at_fermi_level_percent": -46, "list_of_orders": [{"order": "parallel spins", "energy_meV_per_magnetic_atom": 0}, {"order": "no moments", "energy_meV_per_magnetic_atom": 17.5}]}, "structure": {"cell": {"a": 3.934, "b": 4.759, "c": 8.328}, "sites": [["La", "1a", 0, 0, 0], ["Nb", "1g", 0, 0.5, 0.5], ["Ni", "1d", 0.5, 0, 0.5], ["Ni", "1f", 0.5, 0.5, 0], ["Ni", "2q", 0, 0, 0.3461], ["Ni", "2r", 0, 0.5, 0.1885], ["Ni", "4v", 0.5, 0.2586, 0.2662]], "relaxed_in": "r²SCAN", "starting_structure": "a calculated one from the Alexandria database"}, "ground_state": {"method": "r²SCAN", "program": "dft", "energy_above_hull_meV_per_atom": 94}, "notes_on_the_results": {"notes": ["By their coarse meshes of k-points, the list's energies can be several meV off.", "The polarisation is averaged over about 0.1 eV, and is negative since it favours the minority spin.", "This is the lowest state found from 11 collinear starts. The list's distances and energies, per Ni, are from rougher runs with fewer k-points, on the structure relaxed from parallel spins. With the two compared states relaxed and with the full k-points, the best other state lies 17.2 meV per Ni higher."]}}